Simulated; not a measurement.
{"formula": "MgNi9Al2", "space_group": "P4/mmm", "property": "relaxed structure and formation energy", "method": {"name": "r²SCAN", "program": "dft", "known_error": "On magnetic metals in our tests, it missed measured formation enthalpies by 0.08 eV per atom and volumes by 2% on average. Its competing phases and elements may have used any of our builds. Put on one zero, their energies agreed within 0.13 meV per atom in nine of ten, but about one magnetic run in fifty ended in another state."}, "notes": ["A learned potential took the relaxation's first steps, and DFT finished it. No distortion of lower symmetry was looked for, except any that an order of spins or orbitals brings, so the crystal may be unstable against one.", "The hull is built from a list of measured and predicted phases of these elements, in the same method. Most of those were relaxed by a learned potential and then loosely by DFT, which in a few left the potential's cell as it was.", "In our tests the cohesive energies of 22 transition metals missed by 0.4 eV per atom on average, and a compound carries its elements' errors in proportion.", "The states at the Fermi level are averaged over about 0.1 eV.", "A label such as Ni1 counts that element's sites, in the structure's order.", "The formation energy is relative to hcp Mg, ferromagnetic fcc Ni and fcc Al.", "Our list of phases has no other structure of this formula, so none was compared.", "r²SCAN can give a metal moments that are too large, or that the real one lacks, and can choose the wrong order."], "structure": {"cell": {"a": 3.558, "c": 10.628}, "sites": [["Mg", "1a", 0, 0, 0], ["Ni", "1c", 0.5, 0.5, 0], ["Ni", "2e", 0, 0.5, 0.5], ["Ni", "2h", 0.5, 0.5, 0.3364], ["Ni", "4i", 0, 0.5, 0.1736], ["Al", "2g", 0, 0, 0.3355]], "relaxed_in": "r²SCAN", "before_relaxation": {"source": "a calculated one from the Alexandria database", "space_group": "P4/mmm", "cell": {"a": 3.597, "c": 10.747}, "sites": [["Mg", "1a", 0, 0, 0], ["Ni", "1c", 0.5, 0.5, 0], ["Ni", "2e", 0, 0.5, 0.5], ["Ni", "2h", 0.5, 0.5, 0.3363], ["Ni", "4i", 0, 0.5, 0.174], ["Al", "2g", 0, 0, 0.336]]}}, "values": {"formation_energy_eV_per_atom": -0.293, "energy_above_hull_meV_per_atom": 32, "cohesive_energy_eV_per_atom": 4.52, "band_gap_eV": 0.0, "states_at_fermi_level_per_eV_per_atom": 0.49, "unenhanced_sommerfeld_coefficient_mJ_per_K2_per_mol_of_atoms": 1.17, "density_g_per_cm3": 7.49, "volume_Å3_per_atom": 11.21, "magnetic_order": "ferromagnetic", "kind_of_order_is_decided_in_this_method": true, "net_moment_μB_per_formula_unit": 3.18, "dimensions_of_bonding": 3, "is_polar": false, "nearest_neighbours_Å": {"Ni–Al": 2.48, "Ni–Ni": 2.48, "Mg–Ni": 2.52}, "neighbours": {"Mg": "12 Ni (4 at 2.52 and 8 at 2.56 Å) [cuboctahedron]", "Ni1": "4 Mg at 2.52 Å and 8 Ni at 2.56 Å [cuboctahedron]", "Ni2": "8 Ni (4 at 2.49 and 4 at 2.52 Å) and 4 Al at 2.49 Å [cuboctahedron]", "Ni3": "8 Ni (4 at 2.48 and 4 at 2.49 Å) and 4 Al at 2.52 Å [cuboctahedron]", "Ni4": "2 Al at 2.48 Å, 8 Ni (2 at 2.48, 4 at 2.52 and 2 at 2.56 Å) and 2 Mg at 2.56 Å [cuboctahedron]", "Al": "12 Ni (4 at 2.48, 4 at 2.49 and 4 at 2.52 Å) [cuboctahedron]"}, "shortest_distances_of_other_pairs_Å": {"Al–Al": 3.5, "Mg–Mg": 3.56, "Mg–Al": 3.57}, "lowest_mixture_of_other_formulas": [{"formula": "Ni3Al", "space_group": "Pm-3m", "share_of_atoms": 0.667, "formation_energy_eV_per_atom": -0.424, "structure_is_from": "the Materials Project"}, {"formula": "MgNi2", "space_group": "P6_3/mmc", "share_of_atoms": 0.25, "formation_energy_eV_per_atom": -0.167, "structure_is_from": "the Materials Project"}, {"formula": "Ni", "share_of_atoms": 0.083}], "energy_above_that_mixture_meV_per_atom": 32}, "notes_on_the_results": {"notes": ["The relaxed crystal is itself among the listed phases, one from Alexandria."]}, "run_times": {"relaxation_and_ground_state": ["The learned potential PET-OMat, first guess at the structure, which DFT may not use (12 atoms): 10 s on 4 vCPUs (AMD EPYC).", "r²SCAN single point, 14 runs (12 atoms): from 7 s (324 k-points, light settings) to 39 s (324 k-points, spin-polarised, light settings) on 4 vCPUs (AMD EPYC), summing to 3.7 min.", "r²SCAN single point, 13 runs (spin-polarised): from 14 s (12 atoms, 726 k-points) to 82 s (24 atoms, 192 k-points, light settings) on 16 vCPUs, summing to 7.9 min.", "r²SCAN relaxation (12 atoms, 288 k-points, spin-polarised, 4 steps): 9 s on 16 vCPUs (AMD EPYC).", "r²SCAN single point with band energies (12 atoms, 726 k-points, bands at 164 k-points, spin-polarised): 22 s on 16 vCPUs (AMD EPYC).", "Together these used 2.5 vCPU-hours."]}}